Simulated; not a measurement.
{"formula": "Y2Mn4Al3C3", "space_group": "C2/c", "property": "electric field gradients and quadrupole couplings", "method": {"name": "r²SCAN", "program": "dft", "known_error": "In our tests on 74 crystals, none a known magnet or with a U, 83 quadrupole couplings lay typically 10% from the measured ones, but small ones can be far off, and in four salts with nearly degenerate d orbitals Fe's Mössbauer splittings were mostly 1.6 to 3 times too large."}, "notes": ["The gradients are for atoms at rest. Vzz is the tensor's principal value of largest size. A coupling is the size of eQVzz/h, for the isotope's tabulated quadrupole moment Q (Stone, IAEA, INDC(NDS)-0833, 2021). A site's number counts its element's sites in the structure's order.", "The gradients are those of the magnetic state, whose order, uneven filling of the orbitals or slight distortion can give a site a gradient or an asymmetry that the structure's symmetry forbids. Where it makes a site's atoms differ, the largest is given. An NQR line leaves out the hyperfine field of that order, which would split it.", "The remaining notes are on the crystal's structure and ground state.", "r²SCAN can give a metal moments that are too large, or that the real one lacks, and can choose the wrong order."], "caution": "Some of these results are doubtful; see the notes after them.", "structure": {"cell": {"a": 9.346, "b": 5.361, "c": 13.644, "beta": 102.97}, "sites": [["Y", "8f", 0.0406, 0.0795, 0.8828], ["Mn", "8f", 0.1093, 0.4067, 0.0743], ["Mn", "8f", 0.2305, 0.4238, 0.4261], ["Al", "4e", 0, 0.4237, 0.25], ["Al", "8f", 0.2478, 0.165, 0.25], ["C", "4c", 0.25, 0.25, 0], ["C", "8f", 0.0924, 0.2777, 0.4996]], "relaxed_in": "r²SCAN", "starting_structure": "a calculated one from the Open Quantum Materials Database"}, "values": {"sites": {"Y": {"Vzz_1e21_V_per_m2": -2.66, "asymmetry": 0.53}, "Mn1": {"Vzz_1e21_V_per_m2": -1.87, "asymmetry": 0.76, "isotope": "55Mn", "quadrupole_coupling_size_MHz": 14.9, "highest_NQR_line_MHz": 4.11}, "Mn2": {"Vzz_1e21_V_per_m2": -1.77, "asymmetry": 0.84, "isotope": "55Mn", "quadrupole_coupling_size_MHz": 14.1, "highest_NQR_line_MHz": 3.84}, "Al1": {"Vzz_1e21_V_per_m2": 0.86, "asymmetry": 0.06, "Vzz_axis": "at 29° to its shortest bond (to Al)", "isotope": "27Al", "quadrupole_coupling_size_MHz": 3.04, "highest_NQR_line_MHz": 0.911}, "Al2": {"Vzz_1e21_V_per_m2": 0.92, "asymmetry": 0.67, "Vzz_axis": "at 33° to its shortest bond (to Al)", "isotope": "27Al", "quadrupole_coupling_size_MHz": 3.28, "highest_NQR_line_MHz": 0.915}, "C1": {"Vzz_1e21_V_per_m2": -0.55, "asymmetry": 0.58}, "C2": {"Vzz_1e21_V_per_m2": 0.54, "asymmetry": 0.36}}}, "ground_state": {"method": "r²SCAN", "program": "dft", "energy_above_hull_meV_per_atom": 17, "magnetic_order": "antiferromagnetic"}, "notes_on_the_results": {"notes": ["By Löwdin's projections, Al1's p orbital along the axis of Vzz holds 0.72 electrons, and the two across it 0.89 each on average; Al2's p orbital along the axis of Vzz holds 0.73 electrons, and the two across it 0.90 each on average. These counts move charge from anions to cations, so they compare only between sites with like neighbours, and to about 0.03 electron. In our tests an imbalance of under 0.2 electron followed the gradient poorly.", "At Y, Mn1, Mn2, C1 and C2, a coarser mesh of k-points may change the gradient by up to a quarter, or by 0.04 × 10²¹ V/m² where it is small.", "Where the asymmetry is near 1, Vzz's sign and axis say little."]}, "run_times": {"this_property": ["r²SCAN single point with electric field gradients, 2 runs (24 atoms, spin-polarised): 2.2 min (288 k-points) and 3.9 min (576 k-points) on 16 vCPUs (AMD EPYC).", "r²SCAN single point (24 atoms, 288 k-points, spin-polarised): 2.5 min on 16 vCPUs (AMD EPYC).", "Together these used 2.3 vCPU-hours."]}}